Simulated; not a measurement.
{"formula": "Ba2SnS3F2", "space_group": "Pnma", "property": "Seebeck coefficient against doping and temperature", "of": {"carriers": "holes"}, "method": {"name": "Boltzmann equation at a constant relaxation time, on HSE06's bands with spin–orbit coupling, as our own script fitted them to its levels and r²SCAN's", "program": "The DFT code and BoltzTraP2 26.3.1", "known_error": "In our only tests with gaps over 1 eV in r²SCAN, on three oxides and TiCoSb, whose gaps reach 2.2 eV, it fell short of all 14 measured coefficients, typically by a third. Our checks add no k-points between the lines that a note describes, so a value can occasionally be off by several times what they show, above all where many bands cross near an edge, as in a supercell."}, "notes": ["Each mass is that of one parabolic band with as many holes and the same conductivity or Seebeck coefficient.", "While one sign of carrier conducts, the coefficient depends on how the relaxation time changes with energy, and not on its length. The second set of values has scattering in proportion to the density of states, which in doped crystals missed measurements by more, nearly always falling short, and sometimes had the wrong sign.", "Doping only moves the Fermi level in the static crystal's bands, which is crude at 10²¹ per cm³. Phonon drag and polarons are left out, and whether the crystal can be so doped or so heated isn't calculated.", "The remaining notes are on the crystal's structure and ground state.", "The gap in r²SCAN is typically 20 to 30% too narrow, by our tests."], "caution": "Some of these results are doubtful; see the notes after them.", "structure": {"cell": {"a": 6.255, "b": 19.333, "c": 6.361}, "sites": [["Ba", "8d", 0.247, 0.076, -0.0025], ["Sn", "4c", 0.3431, 0.25, 0.5838], ["S", "4c", 0.2368, 0.25, 0.9584], ["S", "8d", 0.2568, 0.6373, -0.0159], ["F", "8d", 0.0009, 0.4993, 0.2528]], "relaxed_in": "r²SCAN", "starting_structure": "a measured one from the Crystallography Open Database"}, "values": {"net_doping_per_cm3": [1e+18, 1e+19, 1e+20, 1e+21], "seebeck_coefficient_microvolt_per_K": {"300 K": [592, 396, 215, 78], "600 K": [703, 505, 310, 133], "900 K": [759, 561, 364, 177]}, "seebeck_coefficient_with_scattering_by_density_of_states_microvolt_per_K": {"300 K": [510, 314, 139, 43], "600 K": [625, 427, 236, 72], "900 K": [687, 489, 292, 109]}, "seebeck_coefficient_by_axis_microvolt_per_K": {"a": {"300 K": [598, 402, 223, 84], "600 K": [711, 513, 318, 137], "900 K": [763, 565, 368, 178]}, "b": {"300 K": [null, null, null, null], "600 K": [null, null, null, null], "900 K": [715, 517, null, null]}, "c": {"300 K": [590, 393, 210, 72], "600 K": [696, 498, 304, 129], "900 K": [757, 558, 362, 177]}}, "conductivity_over_relaxation_time_1e18_per_ohm_m_s": {"300 K": [0.016, 0.16, 1.5, 13], "600 K": [0.012, 0.12, 1.2, 10], "900 K": [0.0095, 0.094, 0.93, 8.1]}, "conductivity_over_relaxation_time_by_axis_1e18_per_ohm_m_s": {"a": {"300 K": [0.022, 0.22, 2.0, 19], "600 K": [0.018, 0.18, 1.8, 16], "900 K": [0.014, 0.14, 1.4, 12]}, "b": {"300 K": [null, null, null, null], "600 K": [null, null, null, null], "900 K": [0.00034, 0.0034, null, null]}, "c": {"300 K": [0.025, 0.25, 2.3, 18], "600 K": [0.019, 0.19, 1.8, 15], "900 K": [0.014, 0.14, 1.4, 12]}}, "fermi_level_below_the_valence_band_top_eV": {"300 K": [-0.11, -0.05, 0.02, 0.13], "600 K": [-0.29, -0.17, -0.05, 0.1], "900 K": [-0.5, -0.32, -0.14, 0.06]}, "conductivity_mass_in_electron_masses": {"300 K": [1.8, 1.8, 1.9, 2.2], "600 K": [2.3, 2.3, 2.3, 2.7], "900 K": [3.0, 3.0, 3.0, 3.5]}, "seebeck_mass_in_electron_masses": {"300 K": [2.2, 2.2, 2.3, 2.7], "600 K": [2.5, 2.5, 2.6, 2.6], "900 K": [2.6, 2.6, 2.6, 2.6]}, "highest_power_factor_over_relaxation_time_1e10_W_per_m_K2_s": {"300 K": 9.4, "600 K": 19, "900 K": 25}, "doping_at_that_power_factor_per_cm3": {"300 K": 5e+20, "600 K": 6e+20, "900 K": 1e+21}, "seebeck_coefficient_at_that_power_factor_microvolt_per_K": {"300 K": 116, "600 K": 166, "900 K": 177}, "gap_of_these_bands_eV": 3.42}, "ground_state": {"method": "r²SCAN", "program": "dft", "energy_above_hull_meV_per_atom": 0, "magnetic_order": "none"}, "notes_on_the_results": {"notes": ["The bands are r²SCAN's, corrected by a fit to HSE06's own levels at 34 k-points. Near the edges the fit misses a point that is left out of it by about 3 meV, on average.", "The bands have a gap of 3.42 eV, against a gap of 2.75 eV in r²SCAN with spin–orbit coupling.", "The sums count the calculated bands' states within 1.2 eV of the band edges, with BoltzTraP2's limit on the Fermi function's argument (fd._FD_XMAX) set to 60. For the second set, our script finds the mean squared velocity at each energy in bins of 0.005 meV, on up to eight randomly shifted k-meshes.", "BoltzTraP2 interpolated the bands from 405 k-points that symmetry leaves distinct, and misses further points near the edges by about 2 meV. The crystal's lattice planes lie up to 19.3 Å apart, so each k-point near a band edge was put on a line of 16 across the zone, at right angles to those planes. As a check, the sums were repeated with lines of half as many, and with a Fourier series that is smoother from one line to the next, each time with other random shifts. That changes the given tables of Seebeck coefficients and conductivities by 5% or less, with a coefficient's size taken as at least 86 μV/K and at most 500. Any that it changes by over 5%, or doesn't give, is null, as is an axis's coefficient wherever its conductivity is. So is any mass or power factor that rests on one, or itself changes by over 10%, or whose best doping isn't settled. The values along an axis are null wherever it conducts under 2% as well as the best, since the fit's errors of a few meV can exceed the bands' own dispersion along it.", "The values without an axis are for grains of all orientations side by side. It can conduct under 5% as well along b as it does at best, so the coefficient there is of little use.", "The highest power factor is sought among the dopings of 10¹⁷ to 10²¹ per cm³ that give the coefficient the carriers' own sign, and leave the Fermi level within 0.5 eV of the gap. At 900 K it is still rising at one of those limits."]}, "run_times": {"this_property": ["r²SCAN+SOC single point with band energies, 6 runs (32 atoms, 12 k-points): from 20 s (bands at 9 k-points) to 2.2 min (bands at 57 k-points) on 16 vCPUs (AMD EPYC), summing to 4.5 min.", "Gaussian-process model of a hybrid's correction to the bands, 3 runs: 1 to 2 s each on 4 vCPUs (AMD EPYC), summing to 4 s.", "HSE06+SOC single point with band energies, 5 runs (32 atoms, 9 k-points, bands at 6 k-points, light settings): 5.8 to 8.5 min each on 8 vCPUs (AMD EPYC), summing to 35 min.", "r²SCAN+SOC single point with band energies, 6 runs (32 atoms, 12 k-points): from 3.5 min to 8.6 min (both of those: bands at 58 k-points) on 16 vCPUs (Intel Xeon), summing to 29 min.", "BoltzTraP2, band interpolation and Boltzmann transport, 3 runs (32 atoms, 24 bands): from 13 s (225 irreducible k-points) to 28 s (405 irreducible k-points) on 4 vCPUs (AMD EPYC), summing to 68 s.", "Together these used 14 vCPU-hours."]}}